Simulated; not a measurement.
{"material": "amorphous As₂₄Ga₁₄Sb₁₄Se₄₈", "family": "infrared chalcogenide glasses", "design": {"base": "Se", "second": "Ga", "second_percent": 14, "third": "As", "third_percent": 24, "fourth": "Sb", "fourth_percent": 14}, "nominal_atomic_percent": {"As": 24.0, "Ga": 14.0, "Sb": 14.0, "Se": 48.0}, "method": "One cell of this glass, which learned potentials quenched from the melt and DFT then relaxed. One cell's values scatter about the glass's. The melts were cooled under a load, which was chosen to bring six trial glasses near their measured densities. So fast a quench leaves more disorder than a real glass has, and the composition may really crystallise or unmix. VASP then calculated the cells in r²SCAN+rVV10 at one k-point, without spin. A learned potential proposes how the ions follow a strain or a field, and directions in which it slides are pinned. That can leave one cell's modulus a fifth too high. The moduli are Voigt's averages, an upper bound. Neighbours are counted within 0.4 Å of the sum of their covalent radii but not across four-membered rings, and their means are over the atoms. The mean bond length averages each kind of bond's median. The formation energy is from the elements' crystals and molecules, with no correction. The electrons' responses are plain r²SCAN's. The spectrum is of independent electrons on a finer mesh, with the empty bands raised by HSE06's shift. Tauc's line is fitted where α is 100,000 to 400,000 per cm. The index is at 1550 nm, from that spectrum alone. The index leaves out the defects' absorption, below the Tauc gap or under 0.25 eV in r²SCAN. A nearly gapless cell's index can be a fifth from the others'.", "check_against_measurements": {"summary": "Against measurements on chalcogenide films and glasses, this method's mean error, and its root-mean-square error in a change, were: density 3% low and 4% (32 cases, and 1 with no value); Young's modulus 14% low and 20% (32 cases); index 7% high and 11% (18 cases); dielectric constant κ 4% high and 24% (8 cases, and 2 with no value); Tauc gap 22% low and 29% (27 cases). Over amorphous materials of all sorts, they were 1% high and 2% for 50 bond lengths, and 1% high and 13% for 53 coordination numbers. Between like materials the Tauc gap did no better than predicting no change. There were too few cases to judge dielectric constant κ. No formation energy or thermal conductivity was compared.", "properties": {"density": {"bar": "met", "least_change_taken_as_resolved": "10%"}, "Young's modulus": {"bar": "missed, with an error in a change of 20%, against a bar of 13% and 44% for predicting no change", "least_change_taken_as_resolved": "22%"}, "refractive index": {"bar": "missed, with an error in a change of 11%, against a bar of 3.5% and 22% for predicting no change", "least_change_taken_as_resolved": "13%"}, "mean bond length": {"bar": "missed, with an error in a change of 2.7% among films, against a bar of 2% and 22% for predicting no change", "least_change_taken_as_resolved": "4%"}, "mean coordination number": {"bar": "missed, with an error in a change of 13% (15% among films), against a bar of 10% and 69% for predicting no change", "least_change_taken_as_resolved": "17%"}}, "failed": {"Tauc gap, between like materials": "an error in a change of 29%, against a bar of 9% and 24% for predicting no change"}}, "atoms_in_the_cell": {"As": 24, "Ga": 14, "Sb": 14, "Se": 48}, "density_g_per_cm3": 4.931, "youngs_modulus_gpa": 25.244, "mean_coordination": 2.88, "mean_bond_length_angstrom": 2.506, "formation_energy_ev_per_atom": -0.241, "static_dielectric_constant": 15.713, "refractive_index": 3.152, "tauc_gap_ev": 1.145, "bulk_modulus_gpa": 20.016, "shear_modulus_gpa": 9.786, "electronic_dielectric_constant": 9.188, "hse06_gap_between_levels_at_gamma_ev": 1.245, "failures": [], "structure_from_the_learned_potential": {"cubic_cell_side_angstrom": 13.995, "positions_angstrom": {"As": [[9.581, 2.323, 5.836], [1.369, 9.29, 13.576], [8.036, 8.724, 7.414], [0.084, 6.155, 0.422], [9.301, 8.229, 5.373], [3.191, 10.987, 11.227], [3.912, 6.619, 9.309], [6.612, 3.993, 6.767], [10.054, 11.315, 0.188], [2.062, 11.653, 13.282], [8.996, 12.812, 7.852], [1.862, 6.06, 12.673], [8.481, 10.46, 10.555], [4.963, 4.615, 12.23], [11.912, 2.397, 0.197], [10.16, 5.883, 6.696], [13.772, 12.219, 12.412], [8.603, 4.532, 5.342], [9.679, 10.285, 8.418], [3.864, 5.572, 0.208], [7.435, 1.557, 6.81], [13.235, 9.778, 12.397], [9.053, 6.765, 8.674], [11.14, 3.756, 7.988]], "Ga": [[1.405, 13.421, 8.984], [13.36, 3.763, 11.377], [6.183, 9.382, 4.062], [12.449, 12.42, 2.831], [0.795, 2.801, 6.163], [12.765, 8.953, 2.43], [7.326, 12.171, 4.872], [0.325, 0.913, 3.01], [0.516, 6.113, 8.393], [13.52, 6.221, 4.924], [6.359, 11.656, 1.277], [10.393, 1.354, 10.314], [13.849, 13.221, 5.945], [3.305, 5.552, 5.976]], "Sb": [[4.505, 9.012, 12.524], [10.415, 12.041, 11.587], [0.885, 4.413, 2.433], [4.712, 0.486, 1.877], [9.117, 4.711, 1.561], [8.878, 1.27, 3.374], [7.43, 5.739, 12.086], [2.184, 12.517, 4.872], [11.165, 8.185, 9.531], [5.809, 6.504, 1.975], [4.854, 0.569, 8.711], [5.157, 12.694, 11.763], [1.091, 9.96, 7.336], [5.904, 2.173, 12.806]], "Se": [[12.869, 3.938, 5.354], [0.198, 2.009, 0.813], [1.73, 7.582, 9.866], [4.924, 4.025, 5.064], [11.144, 13.269, 0.988], [6.573, 10.658, 13.018], [1.718, 3.901, 11.654], [5.707, 10.806, 5.896], [5.549, 8.176, 10.262], [7.887, 10.734, 2.884], [2.088, 1.928, 4.309], [7.37, 7.419, 0.093], [9.003, 0.18, 11.867], [4.534, 8.657, 2.476], [12.339, 0.387, 4.333], [2.031, 4.309, 7.687], [6.495, 0.539, 4.764], [0.016, 1.002, 7.638], [13.773, 11.965, 10.015], [1.843, 6.41, 4.172], [8.914, 3.784, 13.14], [9.582, 8.564, 11.588], [3.62, 1.059, 13.57], [12.04, 6.764, 3.124], [7.262, 7.262, 4.577], [12.894, 11.338, 7.069], [9.345, 3.389, 9.526], [0.819, 12.661, 2.302], [1.845, 9.938, 4.869], [6.041, 12.319, 9.354], [10.95, 13.962, 8.382], [11.697, 10.46, 3.85], [12.537, 5.24, 9.586], [3.332, 3.87, 1.757], [6.1, 2.318, 10.164], [9.581, 12.484, 5.582], [13.331, 7.58, 6.896], [11.01, 3.095, 2.428], [7.103, 13.921, 0.951], [2.886, 0.606, 10.425], [4.152, 11.944, 2.042], [1.099, 9.149, 1.927], [12.635, 1.535, 11.282], [7.262, 3.187, 2.568], [12.324, 4.806, 13.419], [4.195, 7.483, 7.091], [11.647, 9.405, 0.187], [2.84, 12.126, 7.567]]}}, "structure_relaxed_by_dft": {"cubic_cell_side_angstrom": 14.069, "positions_angstrom": {"As": [[9.466, 2.605, 5.847], [1.48, 9.087, 13.6], [8.359, 8.784, 7.445], [0.167, 6.229, 0.058], [10.005, 8.467, 5.617], [3.25, 10.717, 11.052], [4.021, 6.583, 9.533], [6.748, 4.679, 7.155], [10.221, 11.226, 0.252], [2.15, 11.454, 13.129], [9.0, 12.58, 7.862], [1.898, 5.74, 12.398], [8.658, 10.301, 10.711], [5.096, 4.91, 12.483], [11.873, 2.6, 0.313], [10.255, 5.952, 6.56], [13.892, 12.042, 12.408], [8.429, 4.866, 5.314], [9.897, 10.334, 8.592], [4.095, 5.9, 0.449], [7.784, 2.419, 7.722], [13.393, 9.6, 12.455], [9.397, 6.842, 8.689], [11.229, 3.681, 7.199]], "Ga": [[1.262, 13.305, 9.003], [13.082, 3.786, 11.425], [6.562, 9.326, 4.124], [12.544, 12.521, 2.764], [0.784, 2.737, 6.33], [13.059, 9.004, 2.418], [7.298, 12.14, 4.889], [0.249, 1.003, 3.064], [0.386, 6.015, 8.65], [13.678, 6.282, 5.038], [6.355, 11.764, 1.198], [10.168, 1.245, 10.302], [13.887, 13.254, 5.891], [3.248, 5.548, 6.241]], "Sb": [[4.715, 9.09, 12.62], [10.452, 12.031, 11.727], [0.928, 4.568, 2.268], [4.643, 0.538, 1.877], [9.036, 4.596, 1.706], [8.364, 0.919, 3.175], [7.623, 5.765, 12.192], [2.173, 12.623, 4.807], [11.552, 8.196, 9.569], [6.2, 6.458, 1.934], [4.459, 0.853, 8.635], [4.817, 12.8, 11.63], [1.149, 10.044, 7.335], [5.76, 2.31, 12.512]], "Se": [[12.926, 3.877, 5.358], [0.143, 2.194, 0.876], [1.674, 7.352, 10.327], [4.967, 3.939, 5.717], [11.223, 13.29, 0.903], [6.617, 10.907, 12.981], [1.39, 3.627, 11.568], [5.884, 10.603, 5.987], [5.709, 8.137, 10.358], [7.941, 10.934, 2.775], [1.999, 2.13, 4.334], [7.599, 7.562, 14.067], [8.868, 14.049, 11.892], [4.822, 8.441, 2.784], [12.331, 0.366, 4.341], [1.922, 4.264, 7.901], [6.402, 0.281, 4.737], [13.995, 0.917, 7.679], [13.759, 11.794, 9.985], [1.919, 6.395, 4.393], [8.936, 3.693, 13.352], [9.884, 8.409, 11.626], [3.6, 1.28, 13.629], [12.334, 6.795, 3.137], [8.38, 7.622, 4.15], [12.982, 11.344, 7.035], [9.095, 3.321, 9.543], [0.85, 12.884, 2.237], [1.878, 10.018, 4.843], [6.097, 13.071, 9.357], [10.781, 14.064, 8.306], [11.909, 10.514, 3.782], [12.405, 5.35, 9.718], [3.466, 4.109, 1.894], [5.14, 2.939, 10.025], [9.606, 12.169, 5.604], [13.436, 7.546, 7.065], [11.0, 3.08, 2.513], [7.058, 0.064, 0.865], [2.666, 0.415, 10.534], [4.158, 12.041, 1.943], [1.301, 9.303, 1.888], [12.367, 1.557, 11.293], [7.105, 3.129, 2.724], [12.25, 4.97, 13.492], [3.962, 7.567, 7.373], [11.833, 9.3, 0.219], [2.822, 12.165, 7.569]]}}, "run_times": ["melt and quench on a learned NEP in LAMMPS, and an anneal on PET-MAD-S 1.6, 6 runs (100 atoms): 1,082 to 1,178 s each on 4 vCPUs (AMD EPYC).", "r²SCAN+rVV10 relaxation in VASP, 6 runs (100 atoms): 430 to 1,835 s each on 16 vCPUs (AMD EPYC, Intel Xeon).", "r²SCAN response to a field in VASP, with no result: 70 s on 16 vCPUs (Intel Xeon).", "r²SCAN+rVV10 elastic constants in VASP, 6 runs (100 atoms): 543 to 880 s each on 16 vCPUs (Intel Xeon).", "HSE06 levels in VASP, 4 runs (100 atoms): 119 to 161 s each on 16 vCPUs (Intel Xeon).", "r²SCAN optical spectrum in VASP, 4 runs (100 atoms): 397 to 572 s each on 16 vCPUs (AMD EPYC, Intel Xeon).", "r²SCAN response to a field in VASP, 3 runs (100 atoms): 1,205 to 2,407 s each on 16 vCPUs (AMD EPYC, Intel Xeon).", "r²SCAN+rVV10 force constants in VASP, 3 runs (100 atoms): 407 to 481 s each on 16 vCPUs (AMD EPYC, Intel Xeon)."]}